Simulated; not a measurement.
{"formula": "EuAuSb", "space_group": "P6_3/mmc", "property": "surface energy and work function", "of": {"face": "(1 0 -1 0)", "termination": "half a plane of Eu, with AuSb at 1.35 Å beneath it as cut"}, "method": {"name": "r²SCAN+rVV10 on a slab", "program": "dft", "known_error": "In our r²SCAN tests on four faces of Fe and Ni, work functions were 0.25 to 1.0 eV too low, and Fe's mean surface energy matched measurement; other magnets' are untested."}, "notes": ["The slab was started in the crystal's magnetic order, and no other was tried at the face.", "The surface stress is rough: in our test on one face of a metal, it went from 0.8 to 1.9 N/m with the mesh and the thickness.", "The moments are sizes, for each element's outermost atoms, however deep those lie. Each is within a sphere whose radius is about 0.4 of its atom's shortest bond, so a change in that bond at the face changes the value by that alone.", "The cut leaves half of one plane on each side, and a face that ends in a whole plane can have very different values.", "The cut breaks 15.5 Eu–Au (3.41 Å), 15.5 Eu–Sb (3.41 Å) and 5.2 Au–Sb (2.70 Å) bonds per nm², for the two new faces together.", "The slab is bare and stoichiometric. A learned potential (PET-OMat) chose its cut and starting positions, from which r²SCAN+rVV10 relaxed it. A reconstruction may have been missed, and no other thickness was tried.", "The values leave out spin–orbit coupling.", "The remaining notes are on the crystal's structure and ground state.", "r²SCAN can make the volume of a compound of divalent Eu 5% too small."], "caution": "The crystal's structure or ground state is in some doubt; see the notes after the results.", "values": {"surface_energy_J_per_m2": 1.11, "work_function_eV": 2.15, "tensile_surface_stress_averaged_over_directions_N_per_m": -0.1, "outer_atoms_move_out_from_slab_middle_A": {"Eu": -0.34}, "moment_within_spheres_of_topmost_atoms_μB": {"Eu": 6.89}, "their_moment_within_spheres_in_the_crystal_μB": {"Eu": 6.89}}, "structure": {"cell": {"a": 4.681, "c": 8.296}, "sites": [["Eu", "2a", 0, 0, 0], ["Au", "2c", "1/3", "2/3", 0.25], ["Sb", "2d", "1/3", "2/3", 0.75]], "relaxed_in": "r²SCAN+rVV10", "starting_structure": "a measured one from the Crystallography Open Database", "slab": {"atoms": 18, "thickness_A": 12.2, "surface_cell": {"a": 4.68, "b": 8.3, "gamma": 90.0}}}, "ground_state": {"method": "r²SCAN+rVV10", "program": "dft", "energy_above_hull_meV_per_atom": 0, "magnetic_order": "ferromagnetic"}, "notes_on_the_results": {"notes": ["Another cut of this face gives 1.04 J/m².", "The remaining notes are on the crystal's structure and ground state.", "r²SCAN puts europium's filled 4f states too high, which often closes a gap, and then makes its magnetic order unreliable. In that functional the crystal's electrons nearly fill whole bands, so the real one may well be a semiconductor.", "Spin–orbit coupling takes the ground state's density of states at the Fermi level from 0.14 to 0.23 per eV per atom.", "r²SCAN+rVV10 can choose the wrong magnetic order in a metal."]}, "run_times": {"this_property": ["The learned potential PET-OMat, first guess at the structure, which DFT may not use (6 atoms): 9 s on 4 vCPUs (AMD EPYC).", "The learned potential PET-OMat, screening and relaxations of candidate slabs, 3 runs (at most 96 atoms): from 25 s (1 face) to 4.3 min (13 faces) on 16 vCPUs, summing to 5.5 min.", "r²SCAN+rVV10 relaxation in a fixed cell, 4 runs (spin-polarised, cell with vacuum): from 2.3 min (18 atoms, 40 k-points, 6 steps) to 4.3 min (24 atoms, 32 k-points, 6 steps) on 16 vCPUs (Intel Xeon), summing to 13 min.", "r²SCAN+rVV10 single point, 7 runs (spin-polarised): from 61 s (6 atoms, 1,344 k-points) to 2.2 min (18 atoms, 84 k-points, cell with vacuum) on 16 vCPUs, summing to 11 min.", "Together these used 7.8 vCPU-hours.", "These runs were for 4 cuts of its faces together."]}}